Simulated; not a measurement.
{"formula": "Be2SnSiAs4", "space_group": "I-4", "property": "point defect", "of": {"defect": "Al on Si's site"}, "method": {"name": "HSE06 supercell at one k-point, with the atoms held where r²SCAN left them after a search in PBEsol, and corrected for its size", "program": "VASP 6.6.1, with our DFT code for the band gap and the permittivities, and pydefect 0.10.1 for the correction"}, "notes": ["Charges from +1 to −1 were calculated, in a supercell of 48 atoms whose images lie 10.2 Å apart. There, at one mean-value k-point, away from Γ, VASP relaxed seven defect structures with PBEsol, and then, with r²SCAN, the best at each charge that the defect held. A relaxation stops, often at its first step in the second functional, once it is predicted to gain under 4 meV more in the first or 8 meV in the second, and that gain is counted. One that runs out of steps may have up to 50 meV left. The size correction (after Kumagai and Oba) uses a static permittivity of 12.0 to 12.1 by axis.", "Only the nearest neighbours are listed, so longer bonds may be left out.", "A shallow level's depth isn't the hybrid's own, since the model takes its mass and permittivity from the study in r²SCAN.", "The remaining notes are on the crystal's structure and ground state.", "With spin–orbit coupling a gap in r²SCAN is usually too narrow, so it needn't be nearer the real one than the gap without."], "structure": {"cell": {"a": 5.475, "c": 10.974}, "sites": [["Be", "2a", 0, 0, 0], ["Be", "2c", 0, 0.5, 0.25], ["Sn", "2b", 0, 0, 0.5], ["Si", "2d", 0, 0.5, 0.75], ["As", "8g", 0.2164, 0.23, 0.1322]], "relaxed_in": "r²SCAN", "starting_structure": "a calculated one from the Open Quantum Materials Database"}, "values": {"host_band_gap_eV": 1.31, "stable_charges": [0, -1], "transition_levels": [{"charges": "0/-1", "above_valence_band_eV": 0.03, "below_conduction_band_eV": 1.28, "kind": "shallow acceptor"}]}, "ground_state": {"method": "r²SCAN", "program": "our DFT code", "energy_above_hull_meV_per_atom": 14, "magnetic_order": "none"}, "notes_on_the_results": {"notes": ["VASP then ran HSE06 on two of the defect's structures and on the perfect cell, with the atoms held. Those are the states that were stable in r²SCAN or might become so, and the hybrid hasn't tested any other charge. The valence-band top is the perfect cell's highest level, moved by r²SCAN's step from its k-point to the true top, and the gap of 1.3 eV is HSE06's by our DFT code. These values leave out spin–orbit coupling, which narrows the ground state's gap by 0.10 eV.", "As the Fermi level rises through the gap, the defect's charge goes from 0 to −1. (0/−1) is shallow: no deeper state of its hole was found, and a hydrogen-like model with a calculated band mass of 0.33 free-electron masses binds it by roughly 0.031 eV. No positive state was found to be stable in the gap.", "Counting from the valence-band top, the study from r²SCAN's energies, in the same gap, has (0/−1) shallow, about 0.031 eV from the valence-band top by a hydrogen-like model.", "At a charge of −1, it has 4 As at 2.44 Å, where Si had 4 As at 2.38 Å.", "The remaining notes are on the crystal's structure and ground state.", "At its size, the gap in r²SCAN is typically 20 to 40% too narrow, by our tests, and can be under half the real one."], "on_the_method": {"known_error": "Only two deep acceptors' levels were checked, which were 0.06 and 0.13 eV deeper than measured."}}, "run_times": {"this_property": ["Our DFT code, r²SCAN single point (8 atoms, 75 k-points): 7 s on 4 vCPUs (AMD EPYC).", "Our DFT code, HSE06 single point with band energies (8 atoms, 5×5×5 k-mesh, bands at 4 k-points): 92 s on 16 vCPUs (AMD EPYC).", "Our DFT code, r²SCAN single point with band energies (8 atoms, 128 k-points, bands at 4 k-points): 9 s on 4 vCPUs (AMD EPYC).", "Our DFT code, r²SCAN DFPT Γ-point phonons, permittivity and Born charges with their ground state (8 atoms, 128 k-points, 432-point k-mesh for the density and further k-points of its own for the field's response): 82 s on 16 vCPUs (AMD EPYC).", "pydefect, finite-size charge corrections, 8 runs: 2 to 3 s each on 4 vCPUs, summing to 19 s.", "Its runs, timed or not, include those on the perfect crystal, and the semilocal search for the defect's structures."]}}